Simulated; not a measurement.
{"formula": "Cr2GeC", "space_group": "P6_3/mmc", "property": "relaxed structure and ground state", "method": {"name": "LAK", "program": "VASP 6.6.1", "in_general": "The crystal is relaxed with density functional theory in VASP, a plane-wave PAW code, using LAK, a meta-GGA functional, with spin. DFT starts from a learned potential's guess (PET-MAD or PET-OMat) where that lies near the starting structure, and from the starting structure too where the guess goes far. A few collinear magnetic orders are tried wherever a moment survives, and the relaxation keeps the starting symmetry unless such an order lowers it. All this is at 0 K, for perfectly ordered crystals, without zero-point energy, spin–orbit coupling, a Hubbard U or long-range dispersion forces. VASP gives the energies, forces and stresses, and our own optimiser moves the atoms and the cell, with the stress corrected for the finite cutoff."}, "values": {"volume_Å3_per_atom": 12.51, "density_g_per_cm3": 6.26, "formation_energy_eV_per_atom": 0.083, "band_gap_eV": 0.0, "magnetic_order": "antiferromagnetic", "net_spin_moment_μB_per_formula_unit": 0.0, "largest_atomic_spin_moment_μB": 2.17}, "structure": {"cell": {"a": 3.055, "c": 12.382}, "sites": [["Cr", "4f", "1/3", "2/3", 0.5843], ["Ge", "2c", "1/3", "2/3", 0.25], ["C", "2a", 0, 0, 0]], "relaxed_in": "LAK", "starting_structure": "a calculated one from the Materials Project", "before_relaxation": {"space_group": "P6_3/mmc", "cell": {"a": 2.982, "c": 12.217}, "sites": [["Cr", "4f", "1/3", "2/3", 0.5888], ["Ge", "2c", "1/3", "2/3", 0.25], ["C", "2a", 0, 0, 0]]}}, "notes_on_the_results": {"notes": ["Relaxed Cr₂GeC: space group P6_3/mmc, 8 atoms in the primitive cell, 12.51 Å³ per atom, 6.26 g/cm³", "Neighbours: Cr has 3 C at 2.05 Å, 3 Ge at 2.71 Å and 9 Cr (3 at 2.73 and 6 at 3.05 Å). Ge has 6 Cr at 2.71 Å and 6 Ge at 3.05 Å [anticuboctahedron]. C has 6 Cr at 2.05 Å [CCr₆ octahedron, angles 84 to 96°].", "Formation energy: 0.083 eV per atom, from antiferromagnetic bcc Cr (space group Im-3m), Ge (space group Fd-3m) and graphite (space group P6_3/mmc).", "Magnetism: antiferromagnetic, with no net moment. Spins are opposed in all of the Cr–Cr pairs at 2.73 Å and in none at 3.05 Å. The spins form (001) layers 2.1 to 4.1 Å apart, two up and two down. The moments within atomic spheres, whose radii are about 0.4 of each atom's shortest bond and so grow with it, are Cr ±2.17, Ge ±0.10 μB.", "This is the lowest state found from ten collinear starts. On the structure relaxed from parallel spins, rougher runs with fewer k-points give the states these energies in meV per Cr, by the share of Cr–Cr pairs that are opposed: this order (all at 2.81 Å and none at 4.03 Å), −50; all at 2.81 Å and all at 4.03 Å, −33; half at 2.81 Å and half at 4.03 Å, −18.5; parallel, 0. With each relaxed and with the full k-points, this state lies 77 meV per Cr below parallel spins. The list leaves out further states, from +27 up.", "Band gap (LAK): none, so it is a metal. The density of states at the Fermi level, averaged over about 0.1 eV, is 0.33 per eV per atom."]}, "run_times": {"this_calculation": ["VASP, LAK single point, 11 runs (8 atoms): from 2.6 min (72 k-points, spin-polarised, light settings) to 8.3 min (676 k-points, spin-polarised) on 4 vCPUs, summing to 57 min.", "VASP, LAK single point, 4 runs (16 atoms, 162 k-points, spin-polarised, light settings): 5.0 to 9.1 min each on 16 vCPUs, summing to 30 min.", "The learned potential PET-OMat, finite-difference Hessian to precondition DFT's relaxation, 7 runs: from 7 s to 12 s (both of those: 8 atoms) on 4 vCPUs (Intel Xeon), summing to 56 s.", "VASP, LAK relaxation, 7 runs (spin-polarised): from 5.3 min (8 atoms, 300 k-points, 6 steps) to 44 min (8 atoms, 300 k-points, 8 steps) on 16 vCPUs, summing to 2.1 h.", "VASP, LAK single point with band energies (8 atoms, 676 k-points, bands at 123 k-points, spin-polarised): 5.2 min on 16 vCPUs (AMD EPYC).", "Together these used 46 vCPU-hours."]}}